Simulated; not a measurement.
{"formula": "MnPd5Au2", "space_group": "I4/mmm", "property": "magnetic ground state among collinear orders", "method": {"name": "r²SCAN", "program": "dft", "known_error": "On metals of V to Ni other than oxides and halides in our tests, it told rightly whether a magnet has a net moment or is an antiferromagnet in 82 of 96, made strong magnets' net moments 14% too large on average, and gave moments to 13 of 22 that have no magnetic order. Its competing phases and elements may have used any of our builds. Put on one zero, their energies agreed within 0.13 meV per atom in nine of ten, but about one magnetic run in fifty ended in another state."}, "notes": ["The moments are spins alone, and a site's is that within a sphere whose radius is about 0.4 of its atom's shortest bond.", "A label such as Pd2 counts that element's sites, in the structure's order.", "The values with spin–orbit coupling rest on a further run, with no atom moved and the spins started along c. All the others leave it out.", "Plain r²SCAN's moments in the antiferromagnetic metals that we tested were about right where the measured ones are large, but 1 to 2 μB too high where those are about 2 μB or less. Plain r²SCAN also gives moments, small or large, to many metals that have no magnetic order."], "caution": "Some of these results are doubtful; see the notes after them.", "structure": {"cell": {"a": 5.639, "c": 7.819}, "sites": [["Mn", "2a", 0, 0, 0], ["Pd", "2b", 0, 0, 0.5], ["Pd", "8f", 0.25, 0.25, 0.25], ["Au", "4c", 0, 0.5, 0]], "relaxed_in": "r²SCAN", "starting_structure": "a calculated one from the Alexandria database"}, "values": {"magnetic_order": "antiferromagnetic", "kind_of_order_is_decided_in_this_method": true, "net_moment_μB_per_formula_unit": 0.0, "site_moments_μB": {"Mn": [4.31, -4.31], "Pd2": [0.06, -0.06, 0.0]}, "with_spin_orbit": {"sizes_of_spin_moments_μB": {"Mn": 4.31}}, "without_it_on_the_same_k_points": {"sizes_of_spin_moments_μB": {"Mn": 4.31}}, "list_of_orders": [{"order": "the ground state's order (spins opposed in half of the Mn–Mn pairs at 5.58 Å and all at 5.64 Å)", "energy_meV_per_magnetic_atom": -23}, {"order": "spins opposed in half of the Mn–Mn pairs at 5.58 Å and half at 5.64 Å", "energy_meV_per_magnetic_atom": -17.1}, {"order": "spins opposed in all of the Mn–Mn pairs at 5.58 Å and none at 5.64 Å", "energy_meV_per_magnetic_atom": -14.9}, {"order": "parallel spins", "energy_meV_per_magnetic_atom": 0}]}, "ground_state": {"method": "r²SCAN", "program": "dft", "energy_above_hull_meV_per_atom": 7}, "notes_on_the_results": {"notes": ["By their coarse meshes of k-points, the list's energies can be several meV off.", "The crystal lies 7 meV per atom above another structure of this formula, one built by analogy with a form of Mg₂MnPd₅, in space group Pbam.", "Spins are opposed in half of the Mn–Mn pairs at 5.58 Å and in all at 5.64 Å. The spins form alternating (110) layers, 4.0 Å apart.", "This is the lowest state found from four collinear starts. The list's distances and energies, per Mn, are from rougher runs with fewer k-points, on the structure relaxed from parallel spins. With the full k-points, and relaxed only where that promised a gain, this state lies 26 meV per Mn below parallel spins. Relaxing this order promised next to no gain, so its structure is the one to which the parallel start relaxed."]}}